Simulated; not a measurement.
{"material": "amorphous Si₆₁Zr₂₁Ge₁₈ oxide", "nominal_atomic_percent": {"Ge": 6.0, "O": 66.67, "Si": 20.33, "Zr": 7.0}, "how_its_cells_were_made": "The learned potential PET-MAD-S 1.6 cooled 6 melts of about 100 atoms (starting temperature 3800 to 4200 K) at 84 to 93 K/ps, with its pressure corrected to DFT's, to 45% of their starting temperature, and then to 300 K in a few ps. VASP, in r²SCAN+rVV10 without spin, then relaxed each glass's atoms and volume at 0 K. Springs kept the hot anions from pairing. So fast a quench leaves more disorder than a real glass has, and the composition may really crystallise or unmix.", "cells": 6, "density": {"method": "The volume that VASP's r²SCAN+rVV10 gave after the learned potential's quench.", "known_error": "It was 4% from the measured density (root mean square) in 45 oxide glasses and dense films.", "g_per_cm3": 3.09}, "thermal_conductivity": {"method": "Calculated by the harmonic theory of Allen and Feldman, in r²SCAN+rVV10 without spin, by our plane-wave PAW DFT code. That relaxed each cell's atoms again at its volume, to 0.003 eV/Å, and found its force constants by perturbation theory, at 500 eV and Γ. They were interpolated to 4×4×4 wavevectors, with the long-ranged forces of the Born charges. A mode's diffusivity sums its couplings to the others by the heat flux, and we gave that sum's delta function a Gaussian's standard deviation of 1.3 to 1.4 meV, which is four spacings of the lower half of the modes. The modes have Bose–Einstein statistics, and the structure is frozen at every temperature. Anharmonicity, the long free paths of sound waves, any electrons' heat and a film's interfaces are left out.", "known_error": "It usually reads low, and it failed its check on films. For about 55 bulk oxide glasses at room temperature, it gave a median 0.8 of the measured value, and 0.65 to 1.1 for eight in ten. About a quarter of those were measured as diffusivities, which we multiplied by our own heat capacities. For 19 oxide and nitride films the median was 0.8 too, but that range was 0.5 to 1.6, and it predicted the changes between one laboratory's films no better than assuming none. In–Zn and In–Ga–Zn oxides read 0.45 to 0.75, and no oxide of Hf or Zr could be checked. Other temperatures are nearly unchecked, and the cold values can be much lower still, as Si₃N₄'s was at 100 K.", "numerical_tests": "In tests on three to fourteen oxide cells each, other k-points, a higher cutoff or HSE06 moved the value at 300 K by under 2%. Twice the atoms moved Al₂O₃'s by 2%, and SiO₂'s by −1 ± 8%. VASP's force constants, with our own sum, agreed within 3% in two cells.", "cautions": ["Some of these results are doubtful; see the notes after them."], "at_300_k_w_per_m_k": 0.666, "its_standard_error_over_the_cells": 0.03, "by_cell_at_300_k_w_per_m_k": {"1": 0.709, "2": 0.776, "3": 0.674, "4": 0.609, "5": 0.588, "6": 0.643}, "thermal_diffusivity_at_300_k_mm2_per_s": 0.364, "by_temperature_w_per_m_k": {"100 K": 0.38, "150 K": 0.495, "200 K": 0.571, "250 K": 0.625, "300 K": 0.666, "400 K": 0.725, "500 K": 0.762, "600 K": 0.787}, "notes_on_the_results": {"cautions": ["In cell 2, some interpolated modes away from Γ are imaginary, and are left out."]}}, "minimum_thermal_conductivity": {"method": "Cahill and Pohl's formula, for comparison, with the speeds of sound from Voigt's averages of VASP's r²SCAN+rVV10 elastic constants. For those a learned potential proposed how the ions follow a strain.", "known_error": "For about 75 oxides and nitrides, the value at 300 K was a median 1.0 times the measured one, and 0.7 to 1.6 for eight in ten. Such cells' Young's moduli average about a fifth under the measured ones, so the speeds are probably a tenth low.", "longitudinal_and_transverse_speeds_km_per_s": [4.77, 2.86], "at_300_k_w_per_m_k": 0.9, "at_high_temperature_w_per_m_k": 0.99}, "thermodynamics": {"method": "Our harmonic sums over the same r²SCAN+rVV10 modes of our DFT code, at constant volume.", "known_error": "They weren't checked against measurements. They leave out anharmonicity, expansion, the glass transition and the configurational entropy.", "heat_capacity_j_per_g_k": {"100 K": 0.232, "150 K": 0.351, "200 K": 0.448, "250 K": 0.527, "300 K": 0.592, "400 K": 0.687, "500 K": 0.751, "600 K": 0.793}, "vibrational_entropy_at_300_k_j_per_k_and_mole_of_atoms": 16.4, "zero_point_energy_mev_per_atom": 92.2}, "vibrations": {"method": "Our sums over the same harmonic r²SCAN+rVV10 modes and Allen–Feldman diffusivities of our DFT code, with the cells pooled. A participation ratio is 1 where all atoms share a mode's energy equally.", "known_error": "They weren't checked against measurements. In four cells of various glasses, VASP's wavenumbers agreed within about 5 cm⁻¹ (root mean square). So small a cell describes the lowest band poorly, and overstates a localised mode's participation ratio.", "columns": ["per cent of the modes", "their mean diffusivity in mm²/s", "per cent of the conductivity at 300 K", "their mean participation ratio at Γ", "per cent of the infrared intensity at Γ, by the Born charges of every cell"], "by_wavenumber_per_cm": {"0 to 100": [7.9, 0.746, 24.8, 0.38, 0.3], "100 to 200": [13.9, 0.538, 30.5, 0.44, 1.1], "200 to 300": [14.2, 0.364, 19.6, 0.42, 3.8], "300 to 400": [12.6, 0.243, 10.5, 0.41, 6.6], "400 to 500": [10.2, 0.199, 6.0, 0.35, 7.7], "500 to 600": [7.3, 0.147, 2.7, 0.24, 5.6], "600 to 700": [6.1, 0.13, 1.6, 0.2, 5.3], "700 to 800": [5.0, 0.114, 0.9, 0.17, 6.3], "800 to 900": [5.1, 0.1, 0.6, 0.12, 12.5], "900 to 1000": [6.5, 0.162, 1.0, 0.16, 25.9], "1000 to 1100": [7.3, 0.251, 1.3, 0.2, 17.6], "1100 to 1200": [3.5, 0.227, 0.4, 0.11, 5.9], "1200 to 1300": [0.5, 0.141, 0.0, 0.03, 1.3]}}, "dielectric_response": {"method": "Perturbation theory in r²SCAN+rVV10 by our DFT code, on a shifted 2×2×2 mesh, with the ions' part from the harmonic modes at Γ. One soft mode can dominate that part in a cell, so these are medians over every cell.", "known_error": "These weren't themselves checked against measurements. In 356 oxide cells both constants were a median 2% above those of a method in VASP, whose static constant erred by about 25% against measured oxides. That one was 1.6 to 1.8 times too high for five of nine films with much La or Zr, and only 0.4 to 0.6 of the four highest measured constants, those of Nb₂O₅, SrTa₂O₆, LaLuO₃ and a bismuth borate.", "electronic_dielectric_constant": 2.63, "static_dielectric_constant": 6.3, "mean_born_charges_e": {"Ge": 3.37, "O": -1.78, "Si": 3.36, "Zr": 4.35}}, "run_times": ["r²SCAN+rVV10 relaxation, perturbation theory with a field and Allen–Feldman sums in our DFT code, 6 runs (99 to 102 atoms): 532 to 587 s each on 16 vCPUs (AMD EPYC)."]}